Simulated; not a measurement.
{"title": "HF replacing CH₃ on (*N)₂(*NH)Si(CH₃), with H₂O as the proton's relay, on β-Si₃N₄(0001) with 6.0 NH₂ and 6.0 NH per nm²", "sort": "exchange of an end group", "process": "chemical etching, by neutral molecules or atoms in a vacuum, with no ions, light or solvent", "equation": "(*N)₂(*NH)Si(CH₃) + HF(g) + H₂O(g) → (*N)₂(*NH)SiF + CH₄(g) + H₂O(g)", "notation": "A star marks an atom that is bound to the rest of the solid, a dot a dangling bond, and (g) one molecule or atom in the gas.", "surface": "β-Si₃N₄(0001) with 6.0 NH₂ and 6.0 NH per nm². On the reacting Si atom, CH₃ took the place of NH₂.", "molecules": ["HF, hydrogen fluoride", "H₂O, water"], "series": [{"series": "A molecule breaks one of a surface atom's bonds (the etchant: HF; the surface: β-Si₃N₄(0001) with 6.0 NH₂ and 6.0 NH per nm²; the site: 1; the bond: to CH₃; the atom's end groups: (CH₃); the atom's bonds to the solid: 3)", "what_changes": "the proton's relay", "here": "H₂O"}, {"series": "A molecule breaks one of a surface atom's bonds (the etchant: HF; the proton's relay: H₂O; the surface: β-Si₃N₄(0001) with 6.0 NH₂ and 6.0 NH per nm²; the site: 1; the atom's bonds to the solid: 3; the kind of bond: an end group's)", "what_changes": "the atom's end groups", "here": "(CH₃), bond to CH₃"}, {"series": "A molecule breaks one of a surface atom's bonds (the etchant: HF; the proton's relay: H₂O; the atom's end groups: (CH₃); the atom's bonds to the solid: 3; the kind of bond: an end group's)", "what_changes": "the surface and its site", "here": "β-Si₃N₄(0001) with 6.0 NH₂ and 6.0 NH per nm²; site 1; (*N)₂(*NH)Si(CH₃); bond to CH₃"}], "method": {"slab": "The slab was cut from the bulk crystal, with five atomic planes. Its lowest layers are held at the bulk's places, and their cut bonds are capped with H. Its top was annealed with the learned potential PET-MAD-S 1.6, and r²SCAN+rVV10 then chose among several forms. For this record DFT relaxed all but the 60 held atoms of the slab's 160 (Si₄₅CH₄₆N₆₈), in a periodic cell of 13.16 by 13.16 Å at 120° (1.50 nm²) that is 25 Å high. The cell's sides and the held atoms' places were set beforehand, with our DFT code, another plane-wave PAW code.", "dft": "Plane-wave PAW DFT in VASP 6.6.1, with a cutoff of 500 eV, the Γ point alone, Gaussian smearing of 0.01 eV and a dipole correction. Each gas is one molecule in a box, at the same cutoff. The PAW datasets are VASP's C_GW_new, F_GW_new, H_GW, N_GW_new, O_GW_new and Si, whose projectors are applied in real space on slabs. Structures were converged on r²SCAN+rVV10's own forces, to 0.03 eV/Å unless a doubt says otherwise, by our optimiser, in which a learned potential only chooses the next point. Each energy is then a single point from a fresh start, with its total moment held at a whole number. Where a closed shell on a slab had orbitals that polarise easily, or a narrow gap, a start with opposed moments was tried too, and a triplet if that won, if the gap was narrow or, in r²SCAN+rVV10, if one atom had filled and empty levels close together. A molecule with a small gap was tried at other total moments. Other methods began from r²SCAN+rVV10's moments, and on a slab kept an open shell's total. The lowest state is given, and that search can miss a lower one. The values in HSE06-D3(BJ), rev-vdW-DF2 and RPBE are such single points on r²SCAN+rVV10's structures, and not those methods' own minima or saddles. RPBE has no dispersion term, so can put a state that dispersion binds, as it does a large adsorbed molecule, far too high. Short launches in RPBE start each run, seed its spins, and print the charges of r²SCAN+rVV10's orbitals, which they then hold still. Their energies and forces, of which VASP can warn, aren't used. HSE06's exact exchange is on VASP's coarser grid (PRECFOCK = Fast), which by an estimate puts about 1% of such cases off by 0.02 to 0.05 eV, or over 10% of a small value.", "search": "Paths were searched with the potential PET-MAD (PET-MAD-S 1.6, learned from r²SCAN without spin), with D3(BJ) added. From 1 choice of reacting atoms it relaxed 179 poses with the bonds half made, tried to climb from 27 of them to saddles, and drove the bonds from 16 other starts, and found 8 paths, repeats included. 5 of the lowest paths were then tried in DFT. The record gives one that runs downhill from the gas if there is one, and otherwise the lowest, preferring those without side reactions. Each saddle has a negative curvature in DFT, and was followed down on both sides. A lower path, or another reaction altogether, may exist. Any barrier between the gas and the path's start wasn't searched for in DFT. Beside those counts, a second search from 40 new starts, with another learned potential, offered DFT two further paths. The lowest product was also sought by a second search, from new starts. Adsorbed forms were then sought again, by 350 relaxations on PET-MAD, this time also keeping those in which a proton passes to a base. Some began on the nearby NH₂ groups, which was only tried for hydrogen halides. DFT relaxed 2 of the new forms. DFT also relaxed an adsorbed form that an earlier search had met on this surface, for this step or another. That gave the adsorbed complex.", "clusters": "A value “on a cluster” is the slab's in HSE06-D3(BJ), plus the named method's less HSE06-D3(BJ)'s on CH17FN4OSi2, which is cut from each structure around the reacting atoms, with H on its 8 cut bonds. A gas is its own cluster. Those runs are PySCF's, all-electron and scalar-relativistic (X2C), with density fitting and no counterpoise correction. The functionals are in x2c-TZVPPall with added diffuse functions, and the VV10 and rVV10 terms are evaluated on densities that were converged without them. CCSD(T) is on restricted Hartree–Fock orbitals in x2c-TZVPPall, with a frozen core, and without the empty natural orbitals that MP2 and HSE06 hardly fill. MP2 adds those orbitals and the step to x2c-QZVPPall with diffuse functions, without extrapolating. Whatever the cluster leaves out, such as most of a molecule's binding by dispersion, stays the hybrid's. As a test of the cut, the change from r²SCAN+rVV10 to HSE06-D3(BJ) in the barrier differs by 0.01 eV between cluster and slab, or 0% of that value. In six steps of deposition, ωB97M-V's values on a cluster lay a mean 0.07 eV (6%) from its values on the whole slab in our DFT code, mostly binding more, and 0.19 eV (25%) for one adsorption.", "zero_point_terms": "They are harmonic, from the vibrations of 14 atoms at and around the reacting bonds, with all the others held. DFT's are from central differences of 0.03 Å, which soften the turning of an X–H, so that a free H₂'s or HF's reads up to about 200i cm⁻¹. "}, "known_errors": ["Where 17 saddles from the same search were set against experiments, mostly for small molecules on silicon and metals, r²SCAN+rVV10's energy from the gas was off by 0.38 eV on average (70% of their mean size), and too low in 16. Against seven measured activation energies of eliminations from silanes, halodisilanes and germanes in the gas, r²SCAN+rVV10 with zero-point terms was off by 0.18 eV on average (8%), and missed our mark on the changes between like reactions (0.28 eV off, or about 100% of their mean size). On those molecules ωB97M-V (7%) and CCSD(T) (5%) met our marks. The highest step of one atom's removal didn't predict the measured activation energies of eight whole etches of Si and SiO₂, and missed our mark. Three of those, all by halogens or their atoms, had a stage for which no path to a stable product was found, and the other five were off by 0.8 eV on average (about 80%). These checks, and any counts of repeated searches, are from calculations in our DFT code, another code. The quickest 26 of 28 steps that were searched afresh in both codes had the same sort of outcome, though in one a search found only a part of the path. Their r²SCAN+rVV10 barriers and other energies differed by a mean 0.018 eV (under 2%), and by at most 0.05 eV but for two reaction energies (0.13 and 0.28 eV), whose searches probably found different products. The other 2 weren't compared.", "In a random 44 steps with a whole barrier, a harder search from another seed moved that by a mean 0.04 eV (3%), and lowered no highest saddle by over 0.05 eV, but in two it found only a barrier 0.3 or 0.5 eV (5 or 48%) higher. Of eight with a partial or stray path, it lowered one by 1.05 eV (75% of those barriers' mean). Of 11 with no barrier, it gave a saddle in one. ", "Energies are electronic ones, extrapolated to no smearing, with no zero-point, thermal or entropy terms and no spin–orbit coupling. They hold for this slab and coverage, and the slab's size wasn't varied for this case.", "A lower adsorbed form may still lie nearby. "], "doubts": ["The crystal's own narrow channels run straight through the slab, to its held back."], "reacting_bonds": {"mechanism_searched": "The reacting Si atom gains F, and the C atom from which it parts gains H. The proton goes by way of H₂O, which takes it and gives up one of its own.", "site_and_mechanism": "by a relay", "bonds_to_form": ["Si85–F161", "O163–H162", "C157–H164"], "bonds_to_break": ["F161–H162", "O163–H164", "Si85–C157"]}, "outcome": "Two saddles were found on the path.", "values": [{"quantity": "barrier", "definition": "The energy of saddle 1 less that of the adsorbed complex. It's the path's largest rise from a minimum to a later saddle. The path itself starts 0.10 eV above the latter, and no barrier between those two was calculated.", "eV": {"r²SCAN+rVV10": 2.06, "CCSD(T) on a cluster": 2.42, "HSE06-D3(BJ)": 2.18, "rev-vdW-DF2": 2.0, "RPBE": 2.12, "ωB97M-V on a cluster": 2.28}, "agreement": "The slab's 3 methods with dispersion span 0.18 eV, or 9% of r²SCAN+rVV10's value.", "zero_point_term_to_add_eV": {"r²SCAN+rVV10": -0.17}}, {"quantity": "saddle's energy from the gas", "definition": "The energy of saddle 1 less that of the reactants apart. It's negative where the saddle lies below the gas's level.", "eV": {"r²SCAN+rVV10": 0.61, "CCSD(T) on a cluster": 1.31, "HSE06-D3(BJ)": 0.9, "rev-vdW-DF2": 0.67, "RPBE": 1.48, "ωB97M-V on a cluster": 1.08}, "agreement": "The slab's 3 methods with dispersion agree on the sign, and span 0.29 eV, or 48% of r²SCAN+rVV10's value. RPBE, without dispersion, has the same sign as r²SCAN+rVV10.", "zero_point_term_to_add_eV": {"r²SCAN+rVV10": 0.02}}, {"quantity": "reverse barrier", "definition": "The energy of saddle 1 less that of intermediate 2. It's the largest such rise on the way back from the path's end.", "eV": {"r²SCAN+rVV10": 3.06, "CCSD(T) on a cluster": 3.6, "HSE06-D3(BJ)": 3.11, "rev-vdW-DF2": 2.88, "RPBE": 3.4, "ωB97M-V on a cluster": 3.36}, "agreement": "The slab's 3 methods with dispersion span 0.23 eV, or 8% of r²SCAN+rVV10's value.", "zero_point_term_to_add_eV": {"r²SCAN+rVV10": -0.11}}, {"quantity": "adsorption energy", "definition": "The energy of the adsorbed complex less that of the reactants apart. It's negative where the gas binds, and includes a proton's move to a base. Only places near the reacting sites were searched.", "eV": {"r²SCAN+rVV10": -1.45, "CCSD(T) on a cluster": -1.1, "HSE06-D3(BJ)": -1.28, "rev-vdW-DF2": -1.34, "RPBE": -0.64, "ωB97M-V on a cluster": -1.2}, "agreement": "The slab's 3 methods with dispersion agree on the sign, and span 0.17 eV, or 12% of r²SCAN+rVV10's value. RPBE, without dispersion, has the same sign as r²SCAN+rVV10.", "zero_point_term_to_add_eV": {"r²SCAN+rVV10": 0.18}}, {"quantity": "reaction energy", "definition": "The energy of the products apart less that of the reactants apart. It's negative where the step releases energy. The surface after was relaxed from this path's end, and may not be in its lowest form.", "eV": {"r²SCAN+rVV10": -1.86, "CCSD(T) on a cluster": -1.76, "HSE06-D3(BJ)": -1.67, "rev-vdW-DF2": -1.7, "RPBE": -1.93, "ωB97M-V on a cluster": -1.75}, "agreement": "The slab's 3 methods with dispersion agree on the sign, and span 0.19 eV, or 10% of r²SCAN+rVV10's value. RPBE, without dispersion, has the same sign as r²SCAN+rVV10.", "zero_point_term_to_add_eV": {"r²SCAN+rVV10": 0.04}}, {"quantity": "reaction energy before anything leaves", "definition": "The energy of the path's end less that of the reactants apart. In r²SCAN+rVV10 the path's end lies 0.10 eV above the lowest adsorbed product found.", "eV": {"r²SCAN+rVV10": -2.34, "CCSD(T) on a cluster": -2.16, "HSE06-D3(BJ)": -2.11, "rev-vdW-DF2": -2.09, "RPBE": -1.8, "ωB97M-V on a cluster": -2.16}, "agreement": "The slab's 3 methods with dispersion agree on the sign, and span 0.25 eV, or 11% of r²SCAN+rVV10's value. RPBE, without dispersion, has the same sign as r²SCAN+rVV10.", "zero_point_term_to_add_eV": {"r²SCAN+rVV10": 0.14}}, {"quantity": "desorption energy of what leaves", "definition": "The energy of the products apart less that of the path's end. It includes the surface's relaxation afterwards, and no barrier to it was searched for. In r²SCAN+rVV10 the path's end lies 0.10 eV above the lowest adsorbed product found.", "eV": {"r²SCAN+rVV10": 0.49, "CCSD(T) on a cluster": 0.4, "HSE06-D3(BJ)": 0.44, "rev-vdW-DF2": 0.39, "RPBE": -0.13, "ωB97M-V on a cluster": 0.41}, "agreement": "The slab's 3 methods with dispersion agree on the sign, and span 0.10 eV, or 20% of r²SCAN+rVV10's value. RPBE, without dispersion, has the opposite sign to r²SCAN+rVV10.", "zero_point_term_to_add_eV": {"r²SCAN+rVV10": -0.1}}, {"quantity": "reaction energy to the lowest adsorbed product found", "definition": "The energy of a lower form of the path's end less that of the reactants apart. It's the same as intermediate 2. The atoms that are to leave lie up to 2.1 Å from their places at the path's end, and the others up to 0.9 Å. No bond's length differs by over 15%.", "eV": {"r²SCAN+rVV10": -2.45, "HSE06-D3(BJ)": -2.21, "rev-vdW-DF2": -2.21, "RPBE": -1.92}, "agreement": "The slab's 3 methods with dispersion agree on the sign, and span 0.24 eV, or 10% of r²SCAN+rVV10's value. RPBE, without dispersion, has the same sign as r²SCAN+rVV10.", "zero_point_term_to_add_eV": {"r²SCAN+rVV10": 0.13}}, {"quantity": "desorption energy from the lowest adsorbed product found", "definition": "The energy of the products apart less that of this adsorbed product. It includes the surface's relaxation afterwards, and no barrier to it was searched for. It ends at the path's own surface after the step.", "eV": {"r²SCAN+rVV10": 0.59, "HSE06-D3(BJ)": 0.55, "rev-vdW-DF2": 0.51, "RPBE": -0.01}, "agreement": "The slab's 3 methods with dispersion agree on the sign, and span 0.08 eV, or 14% of r²SCAN+rVV10's value.", "zero_point_term_to_add_eV": {"r²SCAN+rVV10": -0.09}}], "rate_constants": {"about": "log₁₀ of rates in s⁻¹ over one saddle at one site, by harmonic transition-state theory. Each takes its method's energies, and r²SCAN+rVV10's quantum vibrations of the atoms that the zero-point terms cover, with those under 50 cm⁻¹ raised to that. The spread is that of the methods with dispersion. It isn't the whole error, since tunnelling, other paths, anharmonic motion and the other atoms' entropy are left out. None is given where a barrier is too low for the theory, or from a molecule that the method binds by under 3kT. They haven't been checked against measurements, and aren't rates of growth or etching.", "tables": [{"of": "From the adsorbed complex over saddle 1. ", "rates": [{"celsius": 25, "log10_per_second": {"r²SCAN+rVV10": -19.8, "CCSD(T) on a cluster": -25.8, "HSE06-D3(BJ)": -21.7, "rev-vdW-DF2": -18.8, "RPBE": -20.8, "ωB97M-V on a cluster": -23.5}, "spread_in_decades": 7.0}, {"celsius": 250, "log10_per_second": {"r²SCAN+rVV10": -6.0, "CCSD(T) on a cluster": -9.4, "HSE06-D3(BJ)": -7.1, "rev-vdW-DF2": -5.5, "RPBE": -6.6, "ωB97M-V on a cluster": -8.1}, "spread_in_decades": 3.9}, {"celsius": 600, "log10_per_second": {"r²SCAN+rVV10": 1.4, "CCSD(T) on a cluster": -0.7, "HSE06-D3(BJ)": 0.7, "rev-vdW-DF2": 1.7, "RPBE": 1.0, "ωB97M-V on a cluster": 0.1}, "spread_in_decades": 2.4}]}, {"of": "Backwards from intermediate 2 over saddle 1. The molecule can desorb instead, so this doesn't rank gases by how readily they react.", "rates": [{"celsius": 25, "log10_per_second": {"r²SCAN+rVV10": -40.0, "CCSD(T) on a cluster": -49.0, "HSE06-D3(BJ)": -40.8, "rev-vdW-DF2": -36.8, "RPBE": null, "ωB97M-V on a cluster": -45.1}, "spread_in_decades": 12.2}, {"celsius": 250, "log10_per_second": {"r²SCAN+rVV10": -19.2, "CCSD(T) on a cluster": -24.4, "HSE06-D3(BJ)": -19.7, "rev-vdW-DF2": -17.4, "RPBE": null, "ωB97M-V on a cluster": -22.1}, "spread_in_decades": 7.0}, {"celsius": 600, "log10_per_second": {"r²SCAN+rVV10": -8.2, "CCSD(T) on a cluster": -11.3, "HSE06-D3(BJ)": -8.5, "rev-vdW-DF2": -7.1, "RPBE": null, "ωB97M-V on a cluster": -10.0}, "spread_in_decades": 4.2}]}]}, "notes": ["In the adsorbed complex a proton is already shared or has passed to a base, and no other bond has changed. That is the lowest state found before the highest saddle.", "Where two minima follow each other on the path, the saddle between them wasn't located. They can differ in conformation or in bonding.", "A separate search over sites and conformers found no product of this equation alone that lies more than 0.05 eV below this path's."], "states": {"about": "All of these are r²SCAN+rVV10's, unless a key names another method. An atom's number is its place in the cell, and a bonded neighbour is any atom within about 1.3 times the sum of the covalent radii, which at a saddle can be a mere contact. Energies count from the surface before the step, with any arriving gas far away. An imaginary wavenumber is from DFT's curvature along a direction that the optimiser's model gave, so its size is roughly a lower limit. Stiff vibrations are the harmonic ones above 1300 cm⁻¹, of the atoms around the reacting bonds alone. A slab's gap and edges are those of the whole thin slab at its k-points, surface states and underside included, so they aren't the material's own. Where a molecule has no bound empty level, its LUMO is a state of its box. The dipole is the whole cell's, and is positive where its positive end is on top. Bader's charges are from VASP's smooth valence density, in basins that critic2 found, and in tests lay up to 0.23 e from those of our DFT code (about 6% of Si's, and 10% of H's). ", "in_order": [{"state": "the surface before the step", "is": "a minimum", "lengths_Å": {"Si85–C157": 1.87}, "stiff_vibrations_per_cm": [1435, 1448, 2999, 3079, 3115, 3384], "bonded_neighbours_Å": {"Si85": "N99 1.71, N94 1.74, N79 1.74, C157 1.87", "C157": "H158 1.09, H159 1.09, H160 1.10, Si85 1.87"}, "bader_charges_e": {"Si85": 3.02, "C157": -0.63}, "gap_eV": {"r²SCAN+rVV10": 3.74, "HSE06-D3(BJ)": 4.18}, "band_edges_from_the_vacuum_eV": {"r²SCAN+rVV10": {"highest_filled": -4.31, "lowest_empty": -0.57}, "HSE06-D3(BJ)": {"highest_filled": -4.92, "lowest_empty": -0.74}}, "dipole_e_Å": 0.7}, {"state": "the first arriving gas", "is": "a molecule of HF", "lengths_Å": {"F161–H162": 0.92}, "stiff_vibrations_per_cm": [4055], "bonded_neighbours_Å": {"F161": "H162 0.92", "H162": "F161 0.92"}, "bader_charges_e": {"F161": -0.77, "H162": 0.77}, "homo_lumo_gap_eV": {"r²SCAN+rVV10": 9.72, "HSE06-D3(BJ)": 10.73}}, {"state": "the second arriving gas", "is": "a molecule of H₂O", "lengths_Å": {"O163–H164": 0.96}, "stiff_vibrations_per_cm": [1629, 3778, 3882], "bonded_neighbours_Å": {"O163": "H164 0.96, H165 0.96", "H164": "O163 0.96"}, "bader_charges_e": {"O163": -1.25, "H164": 0.62}, "homo_lumo_gap_eV": {"r²SCAN+rVV10": 7.19, "HSE06-D3(BJ)": 7.95}}, {"state": "the adsorbed complex", "is": "a minimum off the path, the lowest that was found before the step's heavy atoms react, which may lie at another site", "energy_eV": -1.45, "lengths_Å": {"O163–H162": 2.56, "F161–H162": 1.42, "O163–H164": 0.99, "H162–N149": 1.1, "F161–H130": 1.9}, "bonded_neighbours_Å": {"H130": "N97 1.02", "N149": "H155 1.02, H152 1.02, H162 1.10, Si92 1.83", "F161": "none", "H162": "N149 1.10", "O163": "H165 0.96, H164 0.99", "H164": "O163 0.99"}, "bader_charges_e": {"H130": 0.49, "N149": -1.57, "F161": -0.81, "H162": 0.6, "O163": -1.33, "H164": 0.68, "sum over the atoms from the gas": -0.24}, "gap_eV": {"r²SCAN+rVV10": 3.95, "HSE06-D3(BJ)": 4.48}, "dipole_e_Å": 0.45, "other_bonds_since_the_reactants": "N149–H162 formed"}, {"state": "the path's start", "is": "a minimum", "energy_eV": -1.35, "lengths_Å": {"Si85–F161": 7.37, "O163–H162": 1.52, "C157–H164": 3.69, "F161–H162": 0.98, "O163–H164": 0.99, "Si85–C157": 1.87}}, {"state": "saddle 1", "is": "a saddle", "energy_eV": 0.61, "lengths_Å": {"Si85–F161": 4.31, "O163–H162": 1.09, "C157–H164": 1.21, "F161–H162": 1.29, "O163–H164": 1.53, "Si85–C157": 2.0}, "angles_deg": {"H162–F161–Si85": 86, "C157–Si85–F161": 40, "F161–H162–O163": 169, "H164–O163–H162": 86, "O163–H164–C157": 163, "Si85–C157–H164": 157}, "imaginary_wavenumber_per_cm": 354, "bonded_neighbours_Å": {"Si85": "N99 1.69, N94 1.71, N79 1.71, C157 2.00", "C157": "H160 1.09, H158 1.09, H159 1.15, H164 1.21, Si85 2.00", "F161": "none", "H162": "O163 1.09", "O163": "H165 0.96, H162 1.09", "H164": "C157 1.21"}, "bader_charges_e": {"Si85": 3.02, "C157": -0.87, "F161": -0.82, "H162": 0.69, "O163": -1.3, "H164": 0.39}, "gap_eV": {"r²SCAN+rVV10": 3.99, "HSE06-D3(BJ)": 4.49}, "dipole_e_Å": 0.46}, {"state": "intermediate 1", "is": "a minimum", "energy_eV": 0.42, "lengths_Å": {"Si85–F161": 4.15, "O163–H162": 1.01, "C157–H164": 1.09, "F161–H162": 1.51, "O163–H164": 2.28, "Si85–C157": 2.62}}, {"state": "saddle 2", "is": "a saddle", "energy_eV": 0.43, "lengths_Å": {"Si85–F161": 4.07, "O163–H162": 1.01, "C157–H164": 1.09, "F161–H162": 1.53, "O163–H164": 2.57, "Si85–C157": 3.01}, "angles_deg": {"H162–F161–Si85": 103, "C157–Si85–F161": 51, "F161–H162–O163": 169, "H164–O163–H162": 85, "O163–H164–C157": 111, "Si85–C157–H164": 147}, "bonded_neighbours_Å": {"Si85": "N94 1.66, N99 1.66, N79 1.67", "C157": "H160 1.09, H164 1.09, H158 1.09, H159 1.10", "F161": "none", "H162": "O163 1.01", "O163": "H165 0.96, H162 1.01", "H164": "C157 1.09"}, "bader_charges_e": {"Si85": 2.95, "C157": -0.06, "F161": -0.83, "H162": 0.68, "O163": -1.31, "H164": 0.07}, "gap_eV": {"r²SCAN+rVV10": 2.93, "HSE06-D3(BJ)": 3.84}, "dipole_e_Å": 0.07}, {"state": "intermediate 2", "is": "a minimum", "energy_eV": -2.45, "lengths_Å": {"Si85–F161": 1.62, "O163–H162": 0.97, "C157–H164": 1.09, "F161–H162": 2.01, "O163–H164": 4.4, "Si85–C157": 4.16}, "bonded_neighbours_Å": {"Si85": "F161 1.62, N99 1.70, N94 1.71, N79 1.71", "C157": "H164 1.09, H160 1.09, H159 1.09, H158 1.09", "F161": "Si85 1.62", "H162": "O163 0.97", "O163": "H165 0.96, H162 0.97", "H164": "C157 1.09"}, "bader_charges_e": {"Si85": 3.14, "C157": -0.01, "F161": -0.88, "H162": 0.65, "O163": -1.29, "H164": -0.01}, "gap_eV": {"r²SCAN+rVV10": 3.78, "HSE06-D3(BJ)": 4.29}, "dipole_e_Å": 0.52}, {"state": "the path's end", "is": "a minimum", "energy_eV": -2.34, "lengths_Å": {"Si85–F161": 1.63, "O163–H162": 0.97, "C157–H164": 1.09, "F161–H162": 1.79, "O163–H164": 5.55, "Si85–C157": 4.42}, "bonded_neighbours_Å": {"Si85": "F161 1.63, N99 1.69, N94 1.71, N79 1.71", "C157": "H158 1.09, H164 1.09, H160 1.09, H159 1.09", "F161": "Si85 1.63", "H162": "O163 0.97", "O163": "H165 0.96, H162 0.97", "H164": "C157 1.09"}, "bader_charges_e": {"Si85": 3.14, "C157": 0.11, "F161": -0.88, "H162": 0.7, "O163": -1.34, "H164": 0.0}, "gap_eV": {"r²SCAN+rVV10": 3.66, "HSE06-D3(BJ)": 4.16}, "dipole_e_Å": 0.64}, {"state": "the surface after the step", "is": "a minimum", "lengths_Å": {"Si85–F161": 1.62}, "stiff_vibrations_per_cm": [3373], "bonded_neighbours_Å": {"Si85": "F161 1.62, N99 1.70, N94 1.71, N79 1.71", "F161": "Si85 1.62"}, "bader_charges_e": {"Si85": 3.14, "F161": -0.87}, "gap_eV": {"r²SCAN+rVV10": 3.9, "HSE06-D3(BJ)": 4.36}, "band_edges_from_the_vacuum_eV": {"r²SCAN+rVV10": {"highest_filled": -4.51, "lowest_empty": -0.61}, "HSE06-D3(BJ)": {"highest_filled": -5.14, "lowest_empty": -0.77}}, "dipole_e_Å": 0.53}, {"state": "the first leaving gas", "is": "a molecule of CH₄", "lengths_Å": {"C157–H164": 1.09}, "bonded_neighbours_Å": {"C157": "H164 1.09, H160 1.09, H158 1.09, H159 1.09", "H164": "C157 1.09"}, "bader_charges_e": {"C157": 0.07, "H164": 0.01}, "homo_lumo_gap_eV": {"r²SCAN+rVV10": 9.69, "HSE06-D3(BJ)": 10.15}}, {"state": "the second leaving gas", "is": "a molecule of H₂O", "lengths_Å": {"O163–H162": 0.96}, "stiff_vibrations_per_cm": [1633, 3779, 3883], "bonded_neighbours_Å": {"H162": "O163 0.96", "O163": "H162 0.96, H165 0.96"}, "bader_charges_e": {"H162": 0.61, "O163": -1.23}, "homo_lumo_gap_eV": {"r²SCAN+rVV10": 7.19, "HSE06-D3(BJ)": 7.96}}]}, "structures": {"about": "Positions in Å of the reacting groups and the atoms that hold them, with the vacuum along +z. The minima and saddles are r²SCAN+rVV10's. The slab is periodic in its plane, so two bonded atoms may be printed a cell apart.", "the path's start": "N79 1.96 1.38 11.56; Si85 1.52 2.19 13.04; N94 2.19 3.79 13.16; N99 -0.17 2.43 12.94; C157 1.85 1.33 14.66; H158 1.57 2.06 15.44; H159 1.21 0.45 14.77; H160 2.87 1.01 14.89; F161 7.17 -0.85 16.68; H162 6.24 -0.69 16.39; O163 4.94 -0.28 15.72; H164 4.62 -1.05 15.19; H165 5.42 0.33 15.10", "saddle 1": "N79 1.95 1.37 11.55; Si85 1.51 2.25 12.95; N94 2.19 3.80 13.19; N99 -0.17 2.42 12.93; C157 1.85 1.29 14.67; H158 1.05 1.78 15.21; H159 1.70 0.39 13.98; H160 2.86 1.68 14.82; F161 4.64 0.08 14.97; H162 3.70 -0.43 15.69; O163 2.78 -0.80 16.15; H164 2.08 0.34 15.39; H165 2.84 -0.62 17.09", "saddle 2": "N79 1.98 1.39 11.50; Si85 1.50 2.41 12.73; N94 2.20 3.83 13.22; N99 -0.15 2.41 12.93; C157 1.59 1.63 15.64; H158 0.85 2.43 15.59; H159 1.64 1.06 14.70; H160 2.58 2.02 15.85; F161 4.34 0.26 14.71; H162 3.53 -0.49 15.77; O163 2.95 -1.10 16.33; H164 1.32 0.89 16.39; H165 3.44 -1.25 17.14", "the path's end": "N79 1.97 1.39 11.54; Si85 1.53 2.25 12.95; N94 2.19 3.81 13.18; N99 -0.15 2.40 12.95; C157 -0.38 2.66 16.92; H158 -1.16 3.18 16.37; H159 0.33 2.22 16.21; H160 0.14 3.36 17.57; F161 1.99 1.42 14.28; H162 3.26 0.62 15.24; O163 4.02 0.06 15.50; H164 -0.82 1.86 17.52; H165 3.96 -0.02 16.45"}, "run_times": ["relaxations with the learned potential PET-MAD and D3(BJ) (160 atoms): 130 s on 8 vCPUs (AMD EPYC).", "search for the step's paths with the learned potential PET-MAD and D3(BJ) (165 atoms): 12,682 s on 16 vCPUs (AMD EPYC).", "starts for a second search with the learned potential PET-MAD and D3(BJ) (165 atoms): 707 s on 8 vCPUs (AMD EPYC).", "searches for saddles and their ends with a learned potential, and not DFT (165 atoms): 214 s on one shared H100.", "single points on a second search's paths with the learned potential PET-MAD and D3(BJ) (165 atoms): 191 s on 4 vCPUs (Intel Xeon).", "search for the lowest product with the learned potential PET-MAD and D3(BJ), 2 runs (162 to 165 atoms): 271 to 463 s each on 16 vCPUs (AMD EPYC).", "first guesses at the step's saddles with the learned potential PET-MAD and D3(BJ) (162 atoms): 576 s on 16 vCPUs (AMD EPYC).", "relaxations with a learned potential, and not DFT (157 atoms): 19 s on one shared H100.", "checks of the proposed structures with the learned potential PET-MAD and D3(BJ) (162 atoms): 39 s on 8 vCPUs (AMD EPYC).", "search for adsorbed complexes with the learned potential PET-MAD and D3(BJ), 3 runs (165 atoms): 940 to 1,421 s each on 16 vCPUs (AMD EPYC, Intel Xeon).", "single points of a molecule or a capped cluster in HSE06-D3(BJ), ωB97M-V, r²SCAN+rVV10, in a triple-zeta basis, in PySCF, 11 runs (2 to 26 atoms): 10 to 234 s each on 8 vCPUs (AMD EPYC, Intel Xeon).", "CCSD(T) of a molecule or a capped cluster in a triple-zeta basis, with MP2 in a quadruple-zeta one, in PySCF, 7 runs (18 to 26 atoms): 208 to 1,641 s each on 16 vCPUs (AMD EPYC, Intel Xeon).", "CCSD(T) of a molecule or a capped cluster in a triple-zeta basis, with MP2 in a quadruple-zeta one, in PySCF, 4 runs (2 to 5 atoms): 6 to 10 s each on 8 vCPUs (AMD EPYC)."]}